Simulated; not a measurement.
{"formula": "MoB3", "space_group": "R-3m", "property": "surface energy and work function", "of": {"face": "(0 1 -1 2)", "terminations": ["2 B, with MoB2 at 1.08 Å beneath it as cut", "MoB2, with MoB2 at 1.08 Å beneath it as cut"]}, "method": {"name": "r²SCAN on a slab", "program": "dft", "known_error": "In our r²SCAN tests, work functions were 0.2 eV too low on average and up to 0.7 (37 faces of 16 crystals), and five elements' mean surface energies within 21% of measurement; compounds' are untested."}, "notes": ["The surface stress is rough: in our test on one face of a metal, it went from 0.8 to 1.9 N/m with the mesh and the thickness.", "The cut breaks 35.5 Mo–B (2.33 to 2.34 Å), 8.9 B–B (1.74 Å) and 8.9 Mo–Mo (3.01 to 3.08 Å) bonds per nm², for the two new faces together.", "The slab's two sides differ, so its energy and stress are their means, and any pair of numbers is in the order of the terminations.", "The slab is bare and stoichiometric. A learned potential (PET-OMat) chose its cut and starting positions, from which r²SCAN relaxed it, with its middle held. A reconstruction may have been missed, and no other thickness was tried."], "structure": {"cell": {"a": 5.205, "c": 9.353}, "sites": [["Mo", "6c", 0, 0, 0.1647], ["B", "18f", 0.3349, 0, 0]], "relaxed_in": "r²SCAN", "starting_structure": "a calculated one from the Materials Project", "slab": {"atoms": 32, "thickness_A": 13.0, "surface_cell": {"a": 4.33, "b": 5.2, "gamma": 90.0}}}, "values": {"mean_surface_energy_J_per_m2": 2.96, "work_function_eV": [6.04, 4.77], "mean_tensile_surface_stress_averaged_over_directions_N_per_m": 1.6, "outer_atoms_move_out_from_slab_middle_A": [{"B": -0.04}, {"B": -0.07, "Mo": -0.23}]}, "ground_state": {"method": "r²SCAN", "program": "dft", "energy_above_hull_meV_per_atom": 2, "magnetic_order": "none"}, "notes_on_the_results": {"notes": ["Another cut of this face gives 2.77 J/m²."]}, "run_times": {"this_property": ["The learned potential PET-OMat, first guess at the structure, which DFT may not use (8 atoms): 11 s on 4 vCPUs (AMD EPYC).", "The learned potential PET-OMat, screening and relaxations of candidate slabs, 4 runs (at most 112 atoms): from 32 s (1 face) to 3.4 min (13 faces) on 16 vCPUs, summing to 5.6 min.", "r²SCAN relaxation in a fixed cell, 3 runs (cell with vacuum): from 29 s (32 atoms, 49 k-points, 5 steps) to 1.9 min (32 atoms, 63 k-points, 6 steps) on 4 vCPUs (AMD EPYC), summing to 2.9 min.", "r²SCAN relaxation in a fixed cell, 2 runs (cell with vacuum): 8 s (32 atoms, 49 k-points, 7 steps) and 50 s (64 atoms, 36 k-points, 6 steps) on 16 vCPUs (AMD EPYC).", "r²SCAN single point, 8 runs: from 17 s (8 atoms, 2,541 k-points) to 2.5 min (32 atoms, 143 k-points, cell with vacuum) on 4 vCPUs, summing to 7.5 min.", "r²SCAN single point (64 atoms, 78 k-points, cell with vacuum): 47 s on 16 vCPUs (AMD EPYC).", "r²SCAN relaxation in a fixed cell (32 atoms, 49 k-points, cell with vacuum, 5 steps): 10 s on 16 vCPUs (AMD EPYC).", "r²SCAN single point (32 atoms, 121 k-points, cell with vacuum): 11 s on 16 vCPUs (AMD EPYC).", "Together these used 2.8 vCPU-hours.", "These runs were for 6 cuts of its faces together."]}}